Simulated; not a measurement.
{"subject": "Diffusion of one Ru adatom on Cu(111) under 3% of biaxial tension", "series": ["Adatoms on Cu(111) under 3% of biaxial tension, in which the adatom changes", "Ru adatoms on Cu(111), under strain, in which the biaxial strain changes"], "substrate": "The cell has Cu₆₄ and one adatom, in 10.37 × 10.37 Å at 60°, and is 21.7 Å high. It was cut from the fcc crystal (a = 3.561 Å in r²SCAN+rVV10), with close-packed rows along x, and its lowest 32 atoms are held. The clean slab was relaxed in each semilocal method, also from one random shake, which found nothing lower by over 0.02 eV. No other reconstruction was tried, whatever the real face does.", "method": {"r²SCAN+rVV10": "Plane-wave PAW in the DFT code, with a cutoff of 450 eV (the middle of a smooth one), 3 × 3 k-points centred on Γ, Gaussian smearing of 0.15 eV extrapolated to zero, and a dipole correction. Spin is collinear, with a free moment. Each site and saddle is converged to 0.03 eV/Å on DFT's own forces, and each saddle's DFT curvature along its path is negative or nearly zero, unless a doubt says otherwise. Forces had an SCF tolerance of 1e-6 eV an atom, which is looser than the default. Each energy had the default, and the program's search for lower electronic states.", "PBEsol": "Converged in the same way at its own lattice constant (+0.1%), with a cutoff of 420 eV. Its points began at r²SCAN+rVV10's, and it had no search of its own for other sites or paths.", "RPBE": "Converged in the same way at its own lattice constant (+3.2%), with a cutoff of 420 eV. Its points began at r²SCAN+rVV10's, and it had no search of its own for other sites or paths.", "search": "The learned potential PET-MAD-S v1.6.0 and then PET-OMat-S v1.0.0, corrected to this case's 15 r²SCAN+rVV10 points, proposed the structures. From 6 unlike places it found 2 sites and traced 1 path between sites, and 6 exchanges with one surface atom, of which DFT followed the lowest if it came within about 0.6 eV of the hops. Every energy here is DFT's, but which sites a saddle joins, and the stability of each point in other directions, rest on that corrected potential. An exchange that DFT didn't follow can still end far below the adatom's lowest site.", "left_out": "The energies have no zero-point or thermal part, and no spin–orbit coupling. The cell is neutral, and the surface has no defects but those named."}, "known_errors": ["No measurement on a strained, capped, alloyed or partly covered metal was compared. Against 87 measured barriers on flat faces, mostly of metals, r²SCAN+rVV10's median error is 26% (0.08 eV), more often too high than too low, which misses our mark of 20%. Between cases that share an adatom or a substrate and differ by over 0.1 eV, it has the right order in 169 of 186 pairs, with a mean error of 47% of the mean difference. The measurements have errors too, and those of different laboratories sometimes differ severalfold. On the 67 that all three have, the median errors are 25% in r²SCAN+rVV10, 26% in PBEsol and 19% in RPBE.", "Against 26 measured adsorption energies of metal atoms, nearly all on metals, r²SCAN+rVV10's median error is 26% (0.53 eV; always guessing the measured median gives 15%), and it binds too strongly in 21. That misses our mark of 10%.", "A harder search from other starts, begun on another potential, was made for 24 random cases of this sort. It changed none of 31 barriers by over 0.03 eV, and 2 more had a value in only one of the searches. Rearranged structures are only met by chance, and it met one over 0.1 eV below the usual search's lowest in 1 of those cases. In one its lowest site was 1.6 eV (20%) higher.", "In 15 random cases on flat metals, two more layers with a finer k-mesh and more vacuum changed barriers by a mean of 0.01 eV (2% of their mean size) and at most 0.03 eV, and adsorption energies by a mean of 0.04 eV (1% or less of their mean size) and at most 0.14 eV. In 1 case the larger cell gave no barrier. In one more the two cells' lowest sites were unlike structures, 2.8 eV apart.", "In 11 random cases on flat metals, a wider cell changed barriers by a mean of 0.01 eV (3% of their mean size) and at most 0.07 eV, and adsorption energies by a mean of 0.04 eV (1% of their mean size) and at most 0.11 eV. In one more the two cells' lowest sites were unlike structures, 1.1 eV apart."], "meanings": "An adsorption energy is from the clean slab and the free atom, and is negative where the atom binds. A barrier for hopping is the highest saddle on the lowest route that was found from the adatom's lowest site to a copy of it, less that site's energy. A structure counts as rearranged, and not as a site, if an atom of the slab has left its place, or if the adatom lies over 2 Å below where it would touch the slab from above (by covalent radii).", "energies_eV": {"barrier for hopping, in the easiest direction": {"r²SCAN+rVV10": 0.028, "PBEsol": 0.016, "RPBE": 0.016}, "adsorption energy": {"r²SCAN+rVV10": -3.45, "PBEsol": -3.884, "RPBE": -2.704}}, "agreement_between_methods": ["The barrier for hopping spans 0.012 eV among these 3 methods, or 60% of their mean size.", "The adsorption energy spans 1.180 eV among these 3 methods, or 35% of their mean size.", "They agree on the sign of each energy that more than one of them gives."], "rates_per_second": {"about": "At 25, 100, 250 and 400 °C, for crossing one copy of that saddle from the site that its barrier counts from, by transition-state theory with no tunnelling or recrossing. Every method takes r²SCAN+rVV10's prefactors, which treat the adatom alone, on a held slab, as a quantum harmonic oscillator. The prefactors haven't been checked against measurements, and an error of 0.1 eV in a barrier changes a rate 49-fold at 25 °C and 5.6-fold at 400 °C.", "hopping, in the easiest direction": {"prefactor": "1.9e12, 1.9e12, 1.9e12, 1.9e12 (from vibrations of 2.5, 2.5 and 4.7 THz at the site, and 3.3 and 4.8 THz across the saddle)", "note": "The barrier is under 3 kT from 25 °C in r²SCAN+rVV10, PBEsol and RPBE. The motion is then no longer by separate hops, and the rate is only a scale.", "r²SCAN+rVV10": "6.4e11, 7.9e11, 1.0e12, 1.2e12", "PBEsol": "1.0e12, 1.2e12, 1.3e12, 1.4e12", "RPBE": "1.0e12, 1.2e12, 1.3e12, 1.4e12", "fastest_over_slowest": "1.6, 1.5, 1.3, 1.2"}}, "routes_in_r²SCAN+rVV10": {"barrier for hopping, in the easiest direction": "Routes of this height span the whole plane. On the corrected potential one of them has 2 moves, of 1.6 and 1.4 Å, and advances by (-1.3, -2.2) Å."}, "sites_and_saddles_in_r²SCAN+rVV10": {"lowest site": {"place": "an fcc hollow (above no atom of the second layer)", "nearest_neighbours_A": "3 Cu at 2.43", "height_over_the_clean_slab's_outermost_atom_A": 1.82, "most_displaced_atom_of_the_slab": "Cu, by 0.10 Å", "adatom's_Bader_charge_e": 0.08, "adatom's_Hirshfeld_moment_muB": 2.62, "cell's_moment_muB": 3.13, "change_in_the_work_function_eV": -0.41, "atoms_around_the_adatom_A": "Ru 0.00 0.00 0.00; Cu 1.38 -0.80 -1.83; Cu 0.00 1.60 -1.83; Cu -1.38 -0.80 -1.83; Cu 2.57 1.49 -1.78; Cu 0.00 -2.97 -1.77; Cu -2.58 1.49 -1.78; Cu 1.29 0.75 -3.80; Cu -1.30 0.75 -3.80; Cu 0.00 -1.49 -3.80"}, "saddle of the hop": {"energy_over_the_lowest_site_eV": 0.028, "place": "0.3 Å from a bridge", "nearest_neighbours_A": "2 Cu at 2.39, 1 Cu at 2.56", "height_over_the_clean_slab's_outermost_atom_A": 1.8, "most_displaced_atom_of_the_slab": "Cu, by 0.17 Å", "adatom's_Bader_charge_e": 0.06, "adatom's_Hirshfeld_moment_muB": 2.58, "cell's_moment_muB": 3.1, "change_in_the_work_function_eV": -0.4, "adatom's_rough_share_of_the_motion_along_the_path": 0.81, "atoms_around_the_adatom_A": "Ru 0.00 0.00 0.00; Cu 0.42 -1.44 -1.85; Cu -1.03 1.09 -1.85; Cu 1.65 0.95 -1.72; Cu -2.15 -1.24 -1.71; Cu 2.97 -1.29 -1.78; Cu 0.36 3.22 -1.78; Cu 0.36 0.21 -3.77; Cu -0.94 -3.56 -1.79; Cu -3.55 0.97 -1.79"}, "other site 1": {"energy_over_the_lowest_site_eV": 0.014, "place": "an hcp hollow (above an atom of the second layer)", "nearest_neighbours_A": "3 Cu at 2.43", "height_over_the_clean_slab's_outermost_atom_A": 1.82, "most_displaced_atom_of_the_slab": "Cu, by 0.10 Å", "adatom's_Bader_charge_e": 0.08, "adatom's_Hirshfeld_moment_muB": 2.63, "cell's_moment_muB": 3.15, "change_in_the_work_function_eV": -0.41, "atoms_around_the_adatom_A": "Ru 0.00 0.00 0.00; Cu 0.00 -1.60 -1.83; Cu -1.38 0.80 -1.83; Cu 1.39 0.80 -1.83; Cu -2.58 -1.49 -1.78; Cu 0.00 2.98 -1.79; Cu 2.58 -1.49 -1.79; Cu 0.00 0.00 -3.79"}}, "clean_surface": {"work_function_eV": {"r²SCAN+rVV10": 4.8, "PBEsol": 4.82, "RPBE": 4.47}, "top_layer's_d_band_centre_from_the_Fermi_level_eV": {"r²SCAN+rVV10": {"Cu": -2.52}}}, "free_atom": {"moment_muB": {"r²SCAN+rVV10": 4.0, "PBEsol": 4.0, "RPBE": 4.0}}, "run_times": ["r²SCAN+rVV10 relaxation of a bulk metal in the DFT code (1 atoms): 8 s on 8 vCPUs (AMD EPYC).", "r²SCAN+rVV10 relaxation of a clean slab (64 atoms): 256 s on 16 vCPUs (AMD EPYC).", "search for sites and paths on the learned potential PET-MAD-S v1.6.0 (65 atoms): 154 s on 8 vCPUs (AMD EPYC).", "r²SCAN+rVV10 single points that steer the search in the DFT code, 3 runs (65 atoms): 149 to 297 s each on 16 vCPUs (Intel Xeon).", "search for sites and paths on the learned potential PET-OMat-S v1.0.0, corrected to the DFT points so far, 4 runs (65 atoms): 75 to 328 s each on 8 vCPUs (AMD EPYC, Intel Xeon).", "r²SCAN+rVV10 points that settle a minimum, and its search for lower states, in the DFT code, 2 runs (65 atoms): 249 to 764 s each on 16 vCPUs (AMD EPYC 9R45, Intel Xeon).", "r²SCAN+rVV10 points that settle a saddle, and its search for lower states, in the DFT code, 2 runs (65 atoms): 871 to 1,978 s each on 16 vCPUs (AMD EPYC 9755, Intel Xeon).", "r²SCAN+rVV10 single point of a clean slab, with the search for lower states, in the DFT code (64 atoms): 281 s on 16 vCPUs (AMD EPYC).", "r²SCAN+rVV10 states of a free atom in the DFT code (1 atoms): 40 s on 8 vCPUs (AMD EPYC).", "r²SCAN+rVV10 single points for the adatom's vibrations in the DFT code, 2 runs (65 atoms): 534 to 1,178 s each on 16 vCPUs (AMD EPYC, AMD EPYC 9755).", "PBEsol relaxation of a bulk metal in the DFT code (1 atoms): 7 s on 8 vCPUs (AMD EPYC).", "PBEsol relaxation of a clean slab, 2 runs (64 atoms): 19 to 200 s each on 16 vCPUs (AMD EPYC).", "PBEsol single point of a clean slab, with the search for lower states, in the DFT code (64 atoms): 229 s on 16 vCPUs (AMD EPYC).", "PBEsol states of a free atom in the DFT code (1 atoms): 14 s on 8 vCPUs (AMD EPYC).", "PBEsol points that settle a minimum, and its search for lower states, in the DFT code, 2 runs (65 atoms): 333 to 363 s each on 16 vCPUs (Intel Xeon).", "PBEsol points that settle a saddle, and its search for lower states, in the DFT code (65 atoms): 508 s on 16 vCPUs (AMD EPYC 9755).", "RPBE relaxation of a bulk metal in the DFT code (1 atoms): 6 s on 8 vCPUs (AMD EPYC).", "RPBE relaxation of a clean slab, 2 runs (64 atoms): 25 to 229 s each on 16 vCPUs (AMD EPYC).", "RPBE single point of a clean slab, with the search for lower states, in the DFT code (64 atoms): 277 s on 16 vCPUs (AMD EPYC).", "RPBE states of a free atom in the DFT code (1 atoms): 16 s on 8 vCPUs (AMD EPYC).", "RPBE points that settle a minimum, and its search for lower states, in the DFT code, 2 runs (65 atoms): 326 to 669 s each on 16 vCPUs (AMD EPYC 9755, Intel Xeon).", "RPBE points that settle a saddle, and its search for lower states, in the DFT code (65 atoms): 587 s on 16 vCPUs (Intel Xeon)."]}